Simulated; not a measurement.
{"material": "amorphous Ge₃₈As₂₁Se₄₁", "family": "selector and phase-change alloys", "design": {"base": "Se", "second": "As", "second_percent": 21, "third": "Ge", "third_percent": 38, "fourth": null, "fourth_percent": 0}, "nominal_atomic_percent": {"As": 21.0, "Ge": 38.0, "Se": 41.0}, "method": "One cell of this glass, which learned potentials quenched from the melt and DFT then relaxed. One cell's values scatter about the glass's. The melts were cooled under a load, which was chosen to bring six trial glasses near their measured densities. So fast a quench leaves more disorder than a real glass has, and the composition may really crystallise or unmix. VASP then calculated the cells in r²SCAN+rVV10 at one k-point, without spin. A learned potential proposes how the ions follow a strain or a field, and directions in which it slides are pinned. That can leave one cell's modulus a fifth too high. The moduli are Voigt's averages, an upper bound. Neighbours are counted within 0.4 Å of the sum of their covalent radii but not across four-membered rings, and their means are over the atoms. The mean bond length averages each kind of bond's median. The formation energy is from the elements' crystals and molecules, with no correction. The electrons' responses are plain r²SCAN's. The spectrum is of independent electrons on a finer mesh, with the empty bands raised by HSE06's shift. Tauc's line is fitted where α is 100,000 to 400,000 per cm. The index is at 1550 nm, from that spectrum alone. The index leaves out the defects' absorption, below the Tauc gap or under 0.25 eV in r²SCAN. A nearly gapless cell's index can be a fifth from the others'.", "check_against_measurements": {"summary": "Against measurements on chalcogenide films and glasses, this method's mean error, and its root-mean-square error in a change, were: density 3% low and 4% (32 cases, and 1 with no value); Young's modulus 14% low and 20% (32 cases); index 7% high and 11% (18 cases); dielectric constant κ 4% high and 24% (8 cases, and 2 with no value); Tauc gap 22% low and 29% (27 cases). Over amorphous materials of all sorts, they were 1% high and 2% for 50 bond lengths, and 1% high and 13% for 53 coordination numbers. Between like materials the Tauc gap did no better than predicting no change. There were too few cases to judge dielectric constant κ. No formation energy or thermal conductivity was compared.", "properties": {"density": {"bar": "met", "least_change_taken_as_resolved": "10%"}, "Young's modulus": {"bar": "missed, with an error in a change of 20%, against a bar of 13% and 44% for predicting no change", "least_change_taken_as_resolved": "22%"}, "refractive index": {"bar": "missed, with an error in a change of 11%, against a bar of 3.5% and 22% for predicting no change", "least_change_taken_as_resolved": "13%"}, "mean bond length": {"bar": "missed, with an error in a change of 2.7% among films, against a bar of 2% and 22% for predicting no change", "least_change_taken_as_resolved": "4%"}, "mean coordination number": {"bar": "missed, with an error in a change of 13% (15% among films), against a bar of 10% and 69% for predicting no change", "least_change_taken_as_resolved": "17%"}}, "failed": {"Tauc gap, between like materials": "an error in a change of 29%, against a bar of 9% and 24% for predicting no change"}}, "atoms_in_the_cell": {"As": 20, "Ge": 37, "Se": 40}, "density_g_per_cm3": 4.714, "youngs_modulus_gpa": 31.52, "mean_coordination": 2.969, "mean_bond_length_angstrom": 2.449, "formation_energy_ev_per_atom": -0.082, "refractive_index": 3.465, "tauc_gap_ev": 0.817, "bulk_modulus_gpa": 22.909, "shear_modulus_gpa": 12.403, "hse06_gap_between_levels_at_gamma_ev": 0.882, "failures": ["It gave no response to a field. The electrons didn't reach self-consistency."], "structure_from_the_learned_potential": {"cubic_cell_side_angstrom": 13.729, "positions_angstrom": {"As": [[6.877, 11.785, 7.338], [11.083, 10.58, 7.822], [4.004, 10.31, 10.117], [1.322, 10.238, 1.931], [12.05, 5.275, 12.983], [2.821, 8.204, 12.755], [2.052, 10.49, 13.335], [1.472, 7.841, 2.59], [12.917, 3.451, 5.516], [12.968, 11.107, 6.248], [1.35, 0.762, 6.601], [10.454, 6.067, 11.227], [8.514, 0.401, 3.246], [2.748, 5.178, 6.729], [11.486, 13.007, 5.489], [1.509, 6.654, 0.461], [4.646, 11.824, 6.225], [4.723, 4.018, 7.458], [13.495, 12.7, 9.938], [13.096, 7.472, 13.241]], "Ge": [[6.73, 5.644, 7.111], [10.025, 11.534, 0.665], [8.493, 5.436, 12.592], [0.828, 12.348, 7.717], [7.647, 1.712, 11.953], [3.717, 7.421, 7.139], [10.539, 4.324, 8.963], [3.774, 0.39, 6.72], [4.239, 2.72, 13.629], [8.322, 1.504, 9.593], [12.547, 1.215, 9.901], [10.746, 5.487, 1.369], [9.929, 5.173, 5.771], [6.304, 4.619, 2.322], [10.013, 11.264, 4.533], [12.903, 11.529, 1.789], [7.769, 11.454, 13.182], [12.565, 6.328, 8.199], [4.267, 3.213, 3.427], [3.02, 10.97, 7.894], [4.776, 8.058, 9.324], [3.135, 10.621, 3.817], [0.998, 1.204, 12.581], [6.057, 5.23, 12.044], [0.872, 7.8, 11.307], [6.41, 10.728, 9.512], [2.076, 1.807, 2.608], [6.72, 0.372, 8.077], [12.016, 8.62, 9.116], [4.925, 6.476, 3.641], [4.862, 2.336, 5.708], [6.869, 0.003, 13.576], [12.499, 13.654, 3.296], [12.114, 5.701, 4.787], [0.142, 4.316, 10.779], [12.363, 2.504, 3.322], [4.298, 11.36, 0.283]], "Se": [[8.622, 6.579, 0.975], [1.352, 6.186, 9.587], [7.76, 4.896, 4.99], [2.072, 9.054, 6.8], [10.909, 10.122, 2.533], [2.074, 3.309, 12.423], [10.732, 2.986, 6.461], [2.883, 5.182, 4.223], [0.204, 2.839, 8.852], [8.165, 11.764, 10.846], [12.115, 6.873, 2.739], [0.396, 3.455, 2.048], [5.581, 2.898, 11.439], [12.422, 1.66, 12.26], [7.857, 11.849, 3.688], [1.628, 0.11, 0.88], [4.746, 5.233, 0.36], [7.099, 8.442, 9.266], [9.848, 9.458, 6.074], [4.522, 0.695, 8.964], [9.129, 3.175, 13.085], [7.094, 1.523, 5.987], [10.134, 0.093, 1.41], [12.124, 11.46, 13.234], [9.815, 6.459, 7.784], [4.74, 13.288, 12.616], [6.625, 1.18, 1.952], [4.505, 12.139, 2.513], [10.487, 8.446, 11.043], [6.125, 9.796, 13.565], [10.264, 3.478, 2.634], [5.61, 7.635, 5.659], [4.422, 6.014, 10.529], [13.266, 7.296, 6.045], [1.242, 0.005, 4.234], [8.069, 3.815, 9.107], [3.865, 8.4, 2.474], [0.201, 9.719, 10.129], [10.408, 0.515, 9.045], [1.825, 13.418, 10.92]]}}, "structure_relaxed_by_dft": {"cubic_cell_side_angstrom": 13.728, "positions_angstrom": {"As": [[6.887, 11.736, 7.368], [11.211, 10.59, 7.765], [3.964, 10.379, 10.129], [1.089, 10.269, 1.946], [12.115, 5.183, 12.917], [2.855, 8.163, 12.949], [1.949, 10.437, 13.381], [1.421, 7.93, 2.704], [12.988, 3.478, 5.476], [13.021, 11.064, 6.102], [1.454, 0.81, 6.507], [10.446, 5.976, 11.186], [8.593, 0.55, 3.093], [2.815, 5.183, 6.91], [11.536, 12.997, 5.461], [1.488, 6.632, 0.619], [4.691, 11.842, 6.2], [4.835, 4.063, 7.597], [13.461, 12.642, 9.738], [13.101, 7.426, 13.274]], "Ge": [[6.808, 5.693, 7.258], [9.847, 11.46, 0.589], [8.505, 5.411, 12.641], [0.866, 12.358, 7.558], [7.659, 1.684, 11.974], [3.732, 7.444, 7.293], [10.601, 4.305, 8.904], [3.881, 0.464, 6.678], [4.255, 2.479, 0.002], [8.347, 1.504, 9.609], [12.496, 1.151, 9.737], [10.846, 5.416, 1.355], [9.957, 5.204, 5.727], [6.277, 4.683, 2.547], [10.041, 11.317, 4.406], [12.851, 11.901, 1.178], [7.625, 11.439, 13.237], [12.566, 6.313, 8.149], [4.223, 3.346, 3.569], [3.029, 10.991, 7.86], [4.759, 8.075, 9.488], [2.846, 10.875, 3.76], [0.873, 0.993, 12.467], [6.039, 5.207, 12.208], [0.954, 7.727, 11.413], [6.376, 10.746, 9.567], [2.377, 1.828, 2.334], [6.765, 0.338, 8.104], [12.107, 8.592, 9.124], [4.921, 6.603, 3.79], [5.021, 2.462, 5.767], [6.786, 0.011, 13.596], [12.725, 13.602, 3.307], [12.168, 5.713, 4.76], [0.252, 4.138, 10.847], [12.482, 2.425, 3.325], [4.148, 11.407, 0.276]], "Se": [[8.763, 6.579, 0.991], [1.39, 6.07, 9.735], [7.737, 4.882, 5.081], [2.107, 9.052, 6.782], [10.695, 10.11, 2.408], [2.072, 3.067, 12.536], [10.792, 3.012, 6.416], [2.895, 5.32, 4.429], [0.163, 2.814, 8.776], [8.103, 11.78, 10.903], [12.174, 6.872, 2.709], [0.556, 3.517, 2.234], [5.606, 2.911, 11.465], [12.317, 1.574, 12.082], [7.864, 12.066, 3.727], [1.139, 13.524, 0.714], [4.712, 5.048, 0.501], [7.087, 8.438, 9.445], [9.922, 9.504, 5.987], [4.572, 0.683, 8.968], [9.121, 3.147, 13.138], [7.212, 1.519, 6.04], [10.017, 0.081, 1.162], [11.492, 11.359, 12.681], [9.901, 6.497, 7.768], [4.619, 13.353, 12.62], [6.559, 1.264, 1.939], [4.38, 12.229, 2.476], [10.631, 8.359, 11.114], [5.956, 9.821, 13.54], [10.356, 3.422, 2.605], [5.667, 7.671, 5.852], [4.355, 6.054, 10.737], [13.319, 7.316, 6.025], [1.431, 0.056, 4.148], [8.113, 3.823, 9.128], [3.795, 8.529, 2.679], [0.277, 9.643, 10.229], [10.371, 0.506, 8.848], [1.793, 13.403, 10.694]]}}, "run_times": ["melt and quench on a learned NEP in LAMMPS, and an anneal on PET-MAD-S 1.6, 6 runs (97 to 103 atoms): 1,003 to 1,729 s each on 4 vCPUs (AMD EPYC, Intel Xeon).", "r²SCAN+rVV10 relaxation in VASP, 6 runs (97 to 103 atoms): 553 to 1,016 s each on 16 vCPUs (AMD EPYC, Intel Xeon).", "r²SCAN response to a field in VASP, 3 runs (97 to 103 atoms): 1,576 to 3,043 s each on 16 vCPUs (AMD EPYC).", "r²SCAN+rVV10 force constants in VASP, 3 runs (97 to 103 atoms): 443 to 553 s each on 16 vCPUs (AMD EPYC, Intel Xeon).", "r²SCAN+rVV10 elastic constants in VASP, 6 runs (97 to 103 atoms): 730 to 1,078 s each on 16 vCPUs (AMD EPYC, Intel Xeon).", "HSE06 levels in VASP, 4 runs (97 to 103 atoms): 123 to 230 s each on 16 vCPUs (AMD EPYC, Intel Xeon).", "r²SCAN optical spectrum in VASP, 4 runs (97 to 103 atoms): 349 to 695 s each on 16 vCPUs (AMD EPYC, Intel Xeon).", "r²SCAN response to a field in VASP, with no result: 6,216 s on 16 vCPUs (AMD EPYC)."]}